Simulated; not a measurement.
{"formula": "Ba3Ta2N5F2", "space_group": "I4/mmm", "property": "Bader charges", "method": {"name": "r²SCAN, with Bader's analysis of the density", "program": "our DFT code", "known_error": "In our tests on over 100 crystals, our DFT code's and VASP's mean charges of an element differed by 0.01 e in the median, and by about 0.3 e at most, in perchlorates, where our DFT code's match a calculation with all the electrons."}, "notes": ["Sites are numbered by element in the order of the structure's list, and are given only where an element's atoms differ by 0.05 e or more.", "A Bader charge is not an oxidation state: in a salt it's usually smaller, and in an alloy it also counts how the atoms share the space.", "Our own script averages the atoms' charges, and gives any maximum of the density on a bond between two like atoms of a non-metal or metalloid to those atoms.", "Electrons between the atoms, as in an electride, count as an atom's unless the density has a maximum there.", "The values leave out spin–orbit coupling."], "caution": "The crystal's structure or ground state is in some doubt; see the notes after the results.", "structure": {"cell": {"a": 4.037, "c": 23.846}, "sites": [["Ba", "2a", 0, 0, 0], ["Ba", "4e", 0, 0, 0.1786], ["Ta", "4e", 0, 0, 0.4181], ["N", "2b", 0, 0, 0.5], ["N", "8g", 0, 0.5, 0.0987], ["F", "4e", 0, 0, 0.2933]], "relaxed_in": "r²SCAN", "starting_structure": "a calculated one from the Alexandria database"}, "values": {"mean_charges_e": {"Ba": 1.51, "Ta": 2.56, "N": -1.58, "F": -0.88}, "charges_of_unlike_sites_e": {"Ba1": 1.42, "Ba2": 1.56, "N1": -1.64, "N2": -1.56}, "mean_basin_volumes_Å3": {"Ba": 23.2, "Ta": 10.6, "N": 14.1, "F": 16.5}}, "ground_state": {"method": "r²SCAN", "program": "our DFT code", "energy_above_hull_meV_per_atom": 66, "magnetic_order": "ferromagnetic", "kind_of_order_is_decided_in_this_method": false}, "notes_on_the_results": {"notes": ["The remaining notes are on the crystal's structure and ground state.", "The magnetic order is undecided, since the lowest states are too close to rank with confidence. DFT often gives a metal weak moments that the real one lacks, so this one's may not be real."]}, "run_times": {"this_property": ["Our DFT code, r²SCAN single point with Bader charges (12 atoms, 576 k-points, spin-polarised): 20 s on 16 vCPUs (AMD EPYC)."]}}